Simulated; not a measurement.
{"material": "amorphous As₅₀Ga₅Se₂₃.₄S₂₁.₆", "family": "chalcogenide glasses", "design": {"Ge": 0, "As": 50, "Sb": 0, "Si": 0, "Ga": 5, "chalcogens": {"Se": 52, "S": 48}}, "nominal_atomic_percent": {"As": 50, "Ga": 5, "Se": 23.4, "S": 21.6}, "method": "A learned potential (a NEP fitted to r²SCAN-D3) cooled 16 melts of about 400 atoms from 1400 K at 0.5 K/ps in LAMMPS. The melts were cooled under 0.1 GPa, which was then released. The densities and neighbours are the potential's, at 300 K, over the 16 that stayed amorphous. The mean coordination counts an atom's neighbours, which lie within 1.18 times the sum of the covalent radii. The neighbours are counted in the same way. The rest are means over small cells, which the potential quenched faster. r²SCAN-D3 in the DFT code relaxed the atoms without spin, in a cell whose volume the potential had set, and HSE06 was run on the result. A gap lies between a cell's highest filled and lowest empty levels at Γ. The gap without tail states leaves about four orbitals per hundred atoms out of each band. The formation energy is from the elements' crystals, with no correction. The quench is many orders of magnitude faster than any real melt's, and the glass has no hydrogen or pores, so a deposited film may be denser or lighter. This composition may crystallise or unmix when it is really melted. In tests r²SCAN-D3 lowered the potential's resting cells by 20 to 75 meV/atom, so the potential's structures are approximate.", "check_against_measurements": {"summary": "This method's density was compared with 44 bulk chalcogenide glasses. It was 5% low on average and 12% low at worst, and a change between any two was off by 4.4% (root mean square). Between like glasses of one series it did no better than keeping the volume of an atom constant. The error follows the composition, for a reason that is unchecked. Ge–As–Se glasses with at most 25% Ge and at least 60% Se were 6 to 10% too light and GeS₂ 12%, while selenides with 33 to 40% Ge were within 2%, glasses with Ga within about 3%, and tellurides 0 to 5% too light. The number density is the same quantity over the known mean mass, so it has the same errors. No deposited film was compared, and nor was any gap, formation energy or coordination number.", "properties": {"density": {"bar": "met", "least_change_taken_as_resolved": "13%"}, "number density": {"bar": "met", "least_change_taken_as_resolved": "13%"}}}, "density_g_per_cm3": {"mean": 3.991, "standard_error": 0.008}, "atoms_per_nm3": {"mean": 36.225, "standard_error": 0.07}, "mean_coordination": {"mean": 2.626, "standard_error": 0.002}, "formation_energy_ev_per_atom": {"mean": -0.071, "standard_error": 0.002}, "r2scan_gap_ev": {"mean": 0.724, "standard_error": 0.095}, "r2scan_gap_without_tail_states_ev": {"mean": 1.606, "standard_error": 0.043}, "hse06_gap_ev": {"mean": 1.091, "standard_error": 0.12}, "hse06_gap_without_tail_states_ev": {"mean": 2.072, "standard_error": 0.045}, "each_glass_density_g_per_cm3": [3.99, 4.009, 3.993, 3.977, 4.013, 4.006, 3.975, 3.992, 3.936, 3.96, 4.003, 3.988, 4.047, 4.05, 3.953, 3.97], "neighbours": {"As": {"As": {"number": 1.566, "distance_angstrom": 2.52}, "Ga": {"number": 0.004, "distance_angstrom": 2.491}, "S": {"number": 0.628, "distance_angstrom": 2.275}, "Se": {"number": 0.814, "distance_angstrom": 2.425}}, "Ga": {"As": {"number": 0.037, "distance_angstrom": 2.491}, "S": {"number": 2.544, "distance_angstrom": 2.314}, "Se": {"number": 1.419, "distance_angstrom": 2.42}}, "S": {"As": {"number": 1.454, "distance_angstrom": 2.275}, "Ga": {"number": 0.589, "distance_angstrom": 2.314}}, "Se": {"As": {"number": 1.738, "distance_angstrom": 2.425}, "Ga": {"number": 0.303, "distance_angstrom": 2.42}, "Se": {"number": 0.003, "distance_angstrom": 2.412}}}, "small_cells": {"asked": 6, "relaxed": 6, "with_hse06": 6, "whose_relaxation_ended_early": 0, "with_crystalline_order": 0}, "run_times": ["a learned potential's quench at 0.5 K/ps in LAMMPS, 4 melts to a run, 4 runs (400 to 401 atoms): 10,432 to 10,639 s each on 4 vCPUs (AMD EPYC).", "a learned potential's quench of 6 small cells in LAMMPS (80 atoms): 323 s on 4 vCPUs (AMD EPYC).", "r²SCAN-D3 relaxation, 6 runs (79 to 80 atoms): 113 to 372 s each on 16 vCPUs (AMD EPYC, Intel Xeon).", "r²SCAN-D3 single point, 6 runs (79 to 80 atoms): 8 to 22 s each on 16 vCPUs (AMD EPYC).", "HSE06 single point, 6 runs (79 to 80 atoms): 31 to 44 s each on 16 vCPUs (AMD EPYC)."]}